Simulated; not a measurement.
{"formula": "Cu2AlBS4", "space_group": "I-4", "property": "band gap's change with temperature", "method": {"name": "the non-adiabatic theory of Allen, Heine and Cardona, with r²SCAN's electrons and harmonic phonons from displaced atoms in a supercell, and a learned potential's thermal expansion", "program": "VASP 6.6.1, with our DFT code for the Born charges, the electronic permittivity and the expansion's effect on the gap; UPET 0.3.1 for the learned potentials; phonopy 4.13.0 to test the phonons; and our own scripts for the force constants, the longest polar waves, Fröhlich's estimate and the expansion", "known_error": "In our tests on tetrahedral group IV, III–V and II–VI semiconductors, 12 slopes near 300 K were typically 12% off measurement, mostly too gentle, and 15 zero-point shifts 40% off (most against the values in Miglio et al., arXiv:2011.12765), mostly too large in size, but other crystals may err far more: in LiH the method missed nearly all of the gap's measured fall from 0 to 300 K."}, "notes": ["Each shift, and each change of the cell, is from the static crystal, whose atoms are at rest. A band edge's shift is positive upward in energy. The edges' wave vectors are the ground state's, and a real or warm crystal may order its valleys otherwise. Excitons, spin–orbit coupling and the phonons' anharmonicity are left out.", "The thermal expansion is by the quasi-harmonic approximation to first order, in the learned potential PET-OMAD, on a structure that the potential relaxed and DFT didn't. Its strains are put on the cell that is given, and DFT gives their effect on the gap.", "Such potentials' expansions are typically 10 to 20% off measurement, and sometimes far more, and they often err on which axis expands more.", "The phonons were calculated in one supercell, of 64 atoms and with one wave vector for its electrons, and interpolated to a mesh of 20×20×20, with a correction for longer polar waves.", "The interpolation has the atoms' dipoles but not their quadrupoles, which overstates the piezoelectric coupling to sound, and can steepen the gap's fall by a few hundredths of a meV/K.", "The real gap of some compounds of Cu widens with warming. If this is such a crystal, even the slope's sign may be wrong. After our tests, and with our DFT code, this method gave PbTe +0.03 meV/K in all and −0.08 at a fixed lattice, against a measured +0.3 to +0.5 (quoted in arXiv:1809.02643).", "Fröhlich's binding, αħω, is what the field of the polar phonons alone would give a carrier at its band edge, and is only for comparison. Its mass is the square of the mean of √m over directions and over the edge's bands, a polar phonon's energy from the edge.", "The gap at 300 K is the ground state's gap plus the shift, so it has that gap's error.", "The remaining notes are on the crystal's structure and ground state.", "r²SCAN puts Cu's and Ag's filled d levels too high, so such a compound's gap is typically 0.6 to 1.1 eV too narrow, and can close."], "structure": {"cell": {"a": 5.122, "c": 9.85}, "sites": [["Cu", "2a", 0, 0, 0], ["Cu", "2c", 0, 0.5, 0.25], ["Al", "2b", 0, 0, 0.5], ["B", "2d", 0, 0.5, 0.75], ["S", "8g", 0.2192, 0.2794, 0.6362]], "relaxed_in": "r²SCAN", "starting_structure": "a calculated one, made by putting other elements into a structure from the Materials Project or the Crystallography Open Database and relaxing it with the learned potential PET-OMat"}, "values": {"slope_at_300_K_meV_per_K": -0.11, "zero_point_shift_meV": -74, "shift_at_300_K_meV": -89, "change_from_0_to_300_K_meV": -15, "band_gap_at_300_K_in_r²SCAN_eV": 2.06, "by_vibrations_at_a_fixed_lattice": {"slope_at_300_K_meV_per_K": -0.23, "zero_point_shift_meV": -98, "shift_at_300_K_meV": -136}, "by_thermal_expansion": {"slope_at_300_K_meV_per_K": 0.12, "zero_point_shift_meV": 24, "shift_at_300_K_meV": 47}, "valence_edge_at_a_fixed_lattice": {"at": "Γ", "slope_at_300_K_meV_per_K": 0.0, "zero_point_shift_meV": 34, "shift_at_300_K_meV": 27}, "conduction_edge_at_a_fixed_lattice": {"at": "Γ", "slope_at_300_K_meV_per_K": -0.23, "zero_point_shift_meV": -64, "shift_at_300_K_meV": -109}, "frohlich_coupling": {"hole": 0.54, "electron": 0.33}, "frohlich_binding_meV": {"hole": 31, "electron": 19}, "frohlich_mass_m_e": {"hole": 1.3, "electron": 0.48}, "mean_electronic_permittivity": 6.8, "mean_static_permittivity": 8.5, "mean_polar_phonon_meV": 58, "mean_phonon_meV": 37, "rms_displacement_along_one_axis_pm": {"B": {"0 K": 5.8, "300 K": 8.0}, "Al": {"0 K": 5.0, "300 K": 8.1}, "S": {"0 K": 4.6, "300 K": 7.7}, "Cu": {"0 K": 5.0, "300 K": 10.8}}, "volume_change_in_a_learned_potential_percent": {"0 K": 0.77, "300 K": 1.23}, "axes_change_at_300_K_in_a_learned_potential_percent": {"a": 0.18, "c": 0.87}}, "ground_state": {"method": "r²SCAN", "program": "our DFT code", "energy_above_hull_meV_per_atom": 12, "band_gap_eV": 2.15, "magnetic_order": "none"}, "notes_on_the_results": {"notes": ["A second learned potential, PET-MAD, gives its own expansion, likewise of a structure that it relaxed, which moves the gap by +13 meV at 0 K and +19 meV at 300 K, with a slope of +0.034 meV/K.", "Halving that mesh moves the shifts at 0 and 300 K by 2 and 1 meV, and the slope by 0.01 meV/K.", "In VASP's runs for the vibrations, the gap between the wave vectors of the ground state's edges is 2.16 eV before any shift."]}, "run_times": {"this_property": ["Our DFT code, r²SCAN single point, 8 runs (8 atoms): from 7 s (128 k-points) to 11 s (300 k-points) on 4 vCPUs, summing to 78 s.", "Our DFT code, r²SCAN DFPT permittivity and Born charges with their ground state (8 atoms, 128 k-points, further k-points of its own for the field's response): 10 s on 16 vCPUs (AMD EPYC).", "The learned potential PET-OMAD, relaxation, and quasi-harmonic phonons in supercells (8-atom unit cell): 2.2 min on 4 vCPUs (AMD EPYC).", "Our DFT code, r²SCAN single point with band energies, 7 runs (8 atoms, 75 k-points, bands at 24 k-points): 7 to 8 s each on 4 vCPUs, summing to 51 s.", "The learned potential PET-MAD, relaxation, and quasi-harmonic phonons in supercells (8-atom unit cell): 2.6 min on 4 vCPUs (AMD EPYC).", "Our DFT code, r²SCAN single point with band energies, 3 runs (8 atoms, 75 k-points): from 6 s (bands at 10 k-points) to 8 s (bands at 15 k-points) on 4 vCPUs, summing to 20 s."]}}